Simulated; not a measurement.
{"formula": "YMnW2O8", "space_group": "P-1", "property": "electric field gradients and quadrupole couplings", "method": {"name": "r²SCAN+U (U = 1.7 eV on Mn and 3 eV on W)", "program": "dft", "known_error": "In our tests on 74 crystals, none a known magnet or with a U, 83 quadrupole couplings lay typically 10% from the measured ones, but small ones can be far off, and in four salts with nearly degenerate d orbitals Fe's Mössbauer splittings were mostly 1.6 to 3 times too large."}, "notes": ["The gradients are for atoms at rest. Vzz is the tensor's principal value of largest size. A coupling is the size of eQVzz/h, for the isotope's tabulated quadrupole moment Q (Stone, IAEA, INDC(NDS)-0833, 2021). A site's number counts its element's sites in the structure's order.", "Spin–orbit coupling is left out, which can move the gradients at and beside W. In our tests it moved some heavy elements' by next to nothing, and Bi's in Bi₂Se₃ by over half.", "We haven't compared a gradient at W1 and W2 with measurement, so the known error doesn't cover it.", "The gradients are those of the magnetic state, whose order, uneven filling of the orbitals or slight distortion can give a site a gradient or an asymmetry that the structure's symmetry forbids. Where it makes a site's atoms differ, the largest is given. An NQR line leaves out the hyperfine field of that order, which would split it.", "The remaining notes are on the crystal's structure and ground state.", "The gap in r²SCAN+U may be too narrow, but a U on Mo or W can also open a gap in a crystal that is really a metal.", "The magnetic orders were compared without spin–orbit coupling, which is strong on W, and can change which is lowest.", "r²SCAN+U can choose the wrong magnetic order, or give one to a crystal that really has none."], "caution": "Some of these results are doubtful; see the notes after them.", "structure": {"cell": {"a": 5.066, "b": 5.728, "c": 10.085, "alpha": 91.88, "beta": 94.62, "gamma": 91.03}, "sites": [["Y", "2i", 0.2226, 0.2945, 0.2383], ["Mn", "2i", 0.2521, 0.2848, 0.7647], ["W", "2i", 0.2493, 0.8168, 0.0091], ["W", "2i", 0.2512, 0.8185, 0.4961], ["O", "2i", 0.0258, 0.0561, 0.8808], ["O", "2i", 0.0429, 0.1036, 0.4028], ["O", "2i", 0.0876, 0.6241, 0.3716], ["O", "2i", 0.1329, 0.5865, 0.8788], ["O", "2i", 0.3789, 0.6238, 0.1425], ["O", "2i", 0.4025, 0.6289, 0.6142], ["O", "2i", 0.4599, 0.1066, 0.1006], ["O", "2i", 0.4621, 0.0986, 0.6067]], "relaxed_in": "r²SCAN+U (U = 1.7 eV on Mn and 3 eV on W)", "starting_structure": "a calculated one from the Materials Project"}, "values": {"sites": {"Y": {"Vzz_1e21_V_per_m2": -4.63, "asymmetry": 0.9}, "Mn": {"Vzz_1e21_V_per_m2": 3.91, "asymmetry": 0.83, "Vzz_axis": "at 87° to its shortest bond (to O)", "isotope": "55Mn", "quadrupole_coupling_size_MHz": 31.2, "highest_NQR_line_MHz": 8.48}, "W1": {"Vzz_1e21_V_per_m2": -18.4, "asymmetry": 0.73}, "W2": {"Vzz_1e21_V_per_m2": 18.8, "asymmetry": 0.64}, "O1": {"Vzz_1e21_V_per_m2": -3.0, "asymmetry": 0.85, "isotope": "17O", "quadrupole_coupling_size_MHz": 1.85, "highest_NQR_line_MHz": 0.502}, "O2": {"Vzz_1e21_V_per_m2": 3.57, "asymmetry": 0.51, "isotope": "17O", "quadrupole_coupling_size_MHz": 2.21, "highest_NQR_line_MHz": 0.633}, "O3": {"Vzz_1e21_V_per_m2": -1.29, "asymmetry": 0.71, "isotope": "17O", "quadrupole_coupling_size_MHz": 0.796, "highest_NQR_line_MHz": 0.221}, "O4": {"Vzz_1e21_V_per_m2": 3.4, "asymmetry": 0.66, "isotope": "17O", "quadrupole_coupling_size_MHz": 2.11, "highest_NQR_line_MHz": 0.59}, "O5": {"Vzz_1e21_V_per_m2": 2.14, "asymmetry": 0.06, "isotope": "17O", "quadrupole_coupling_size_MHz": 1.32, "highest_NQR_line_MHz": 0.397}, "O6": {"Vzz_1e21_V_per_m2": -1.18, "asymmetry": 0.29, "isotope": "17O", "quadrupole_coupling_size_MHz": 0.733, "highest_NQR_line_MHz": 0.216}, "O7": {"Vzz_1e21_V_per_m2": 3.63, "asymmetry": 0.64, "isotope": "17O", "quadrupole_coupling_size_MHz": 2.25, "highest_NQR_line_MHz": 0.631}, "O8": {"Vzz_1e21_V_per_m2": 3.43, "asymmetry": 0.94, "isotope": "17O", "quadrupole_coupling_size_MHz": 2.12, "highest_NQR_line_MHz": 0.566}}}, "ground_state": {"method": "r²SCAN+U", "program": "dft", "energy_above_hull_meV_per_atom": 31, "magnetic_order": "antiferromagnetic"}, "notes_on_the_results": {"notes": ["By Löwdin's projections, Mn's d orbitals hold 5.20 electrons, and dxy + dx²−y² − (dxz + dyz)/2 − dz² is +0.03, with z along the axis of Vzz. These counts move charge from anions to cations, so they compare only between sites with like neighbours, and to about 0.03 electron. A positive imbalance makes Vzz more positive, but uneven p orbitals, which aren't counted, often outweigh it.", "Where the asymmetry is near 1, Vzz's sign and axis say little.", "The remaining notes are on the crystal's structure and ground state.", "In rougher runs, whose k-points may differ, another magnetic order has nearly the lowest one's energy, and a gap in r²SCAN+U that is about 0.3 eV narrower.", "The electrons with a U may settle in several states, and this is the lowest that a search found in this cell.", "A U works against bonds between atoms of Mo or W, and favours moments in their place: in our tests with r²SCAN, it removed the pairs of MoO₂'s measured structure, and took the real La₂Mo₂O₇ from 9 to 67 meV per atom above the hull. Here such atoms have moments and lie near enough to bond, so those moments, the structure and any gap may be false, and the crystal may seem more stable than it is."]}, "run_times": {"this_property": ["r²SCAN+U single point with electric field gradients (48 atoms, 80 k-points, spin-polarised): 2.5 min on 16 vCPUs (AMD EPYC).", "r²SCAN+U single point (48 atoms, 80 k-points, spin-polarised): 4.7 min on 16 vCPUs (AMD EPYC).", "Together these used 1.9 vCPU-hours."]}}